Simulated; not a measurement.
{"material": "amorphous Si₅₉Ge₂₄Al₁₇ oxide", "family": "silicate glasses and oxynitrides", "design": {"base": "Si", "second": "Al", "second_percent": 17, "third": "Ge", "third_percent": 24, "fourth": null, "fourth_percent": 0, "nitrogen": 0}, "nominal_atomic_percent": {"Al": 5.83, "Ge": 8.23, "O": 65.69, "Si": 20.24}, "method": "One cell of this glass, which learned potentials quenched from the melt and DFT then relaxed. One cell's values scatter about the glass's. Springs kept the hot anions from pairing. So fast a quench leaves more disorder than a real glass has, and the composition may really crystallise or unmix. VASP then calculated the cells in r²SCAN+rVV10 at one k-point, without spin. A cell counts as relaxed if no force is over 0.15 eV/Å. A learned potential proposes how the ions follow a strain or a field, and directions in which it slides are pinned. That can leave one cell's modulus a fifth too high. The moduli are Voigt's averages, an upper bound. Neighbours are counted within 1.32 times the cation's usual distance to its three nearest anions, and their means are over the cations. The mean bond length averages each kind of bond's median. The formation energy is from the elements' crystals and molecules, whose runs had their own cutoff and k-meshes, with no correction. The electrons' responses are plain r²SCAN's. The spectrum is of independent electrons on a finer mesh, with the empty bands raised by HSE06's shift. Tauc's line is fitted where α is 30,000 to 100,000 per cm, and no gap is given where it ends well below the cells' lowest transitions. The index is at 633 nm, from ε∞ in a finite field, with that spectrum's dispersion.", "check_against_measurements": {"summary": "Against measurements on dense films and bulk glasses of oxides and oxynitrides, this method's mean error, and its root-mean-square error in a change, were: density 1% low and 5% (45 cases); Young's modulus 18% low and 21% (29 cases); index 1% high and 3% (34 cases); dielectric constant κ 3% low and 37% (76 cases); Tauc gap 13% low and 23% (31 cases, and 1 with no value). Over amorphous materials of all sorts, they were 1% high and 2% for 50 bond lengths, and 1% high and 13% for 53 coordination numbers. No formation energy or thermal conductivity was compared.", "properties": {"density": {"bar": "met", "least_change_taken_as_resolved": "12%"}, "Young's modulus": {"bar": "missed, with an error in a change of 21% (23% among films), against a bar of 11% and 64% for predicting no change", "least_change_taken_as_resolved": "26%"}, "refractive index": {"bar": "missed, with an error in a change of 4.1% among films, against a bar of 3.5% and 19% for predicting no change", "least_change_taken_as_resolved": "7%"}, "dielectric constant κ": {"bar": "missed, with an error in a change of 37% (45% among films), against a bar of 15% and 90% for predicting no change", "least_change_taken_as_resolved": "57%"}, "Tauc gap": {"bar": "missed, with an error in a change of 23%, against a bar of 9% and 39% for predicting no change", "least_change_taken_as_resolved": "26%"}, "mean bond length": {"bar": "missed, with an error in a change of 2.7% among films, against a bar of 2% and 22% for predicting no change", "least_change_taken_as_resolved": "4%"}, "mean coordination number": {"bar": "missed, with an error in a change of 13% (15% among films), against a bar of 10% and 69% for predicting no change", "least_change_taken_as_resolved": "17%"}}}, "atoms_in_the_cell": {"Al": 6, "Ge": 8, "O": 65, "Si": 20}, "density_g_per_cm3": 2.648, "youngs_modulus_gpa": 66.399, "mean_coordination": 4.118, "mean_bond_length_angstrom": 1.689, "formation_energy_ev_per_atom": -2.677, "static_dielectric_constant": 4.529, "refractive_index": 1.518, "tauc_gap_ev": 6.061, "bulk_modulus_gpa": 40.372, "shear_modulus_gpa": 27.082, "electronic_dielectric_constant": 2.274, "hse06_gap_between_levels_at_gamma_ev": 5.407, "failures": [], "structure_from_the_learned_potential": {"cubic_cell_side_angstrom": 11.417, "positions_angstrom": {"Al": [[4.456, 2.359, 7.642], [9.318, 8.825, 0.515], [5.143, 11.215, 2.792], [6.341, 9.276, 0.997], [10.592, 0.493, 4.585], [3.651, 1.622, 1.413]], "Ge": [[4.974, 10.971, 8.688], [5.496, 6.706, 8.902], [3.854, 5.718, 2.851], [0.875, 9.6, 10.64], [6.737, 2.091, 0.706], [8.414, 10.182, 3.096], [4.58, 11.13, 5.691], [4.573, 8.13, 4.85]], "O": [[9.072, 4.12, 3.68], [8.468, 9.057, 7.21], [5.949, 5.525, 10.086], [9.113, 8.931, 2.198], [5.368, 1.335, 1.817], [5.539, 3.152, 0.004], [4.014, 7.395, 3.383], [0.576, 8.095, 9.873], [7.578, 2.496, 5.137], [8.534, 6.378, 7.728], [2.061, 6.274, 7.529], [6.774, 7.906, 8.875], [6.18, 7.748, 5.513], [4.873, 5.983, 7.372], [6.725, 10.978, 8.99], [9.425, 8.145, 9.397], [7.532, 2.757, 2.129], [10.488, 3.256, 10.017], [9.873, 3.651, 1.199], [7.939, 5.368, 1.575], [10.209, 10.639, 5.783], [9.259, 0.188, 3.402], [2.777, 3.07, 1.257], [0.475, 11.129, 9.824], [10.672, 10.006, 0.143], [10.979, 6.047, 6.715], [0.808, 0.326, 4.012], [2.999, 0.364, 5.531], [10.445, 1.279, 0.206], [9.122, 4.266, 6.243], [7.736, 0.001, 6.139], [7.186, 7.186, 3.257], [8.131, 2.541, 10.967], [6.874, 0.417, 0.069], [5.592, 1.376, 6.625], [3.329, 0.522, 2.905], [7.755, 9.578, 11.242], [8.174, 9.257, 4.702], [5.456, 5.381, 2.236], [4.574, 9.839, 4.36], [5.799, 0.483, 4.437], [3.971, 0.931, 8.565], [5.194, 3.394, 8.779], [3.604, 4.584, 10.603], [4.471, 10.026, 10.082], [2.264, 2.516, 4.206], [4.714, 10.027, 1.234], [3.517, 3.196, 6.462], [3.577, 4.774, 4.281], [8.799, 6.76, 5.268], [1.368, 4.479, 5.695], [10.125, 7.341, 0.245], [3.441, 7.902, 6.133], [9.129, 11.311, 9.844], [10.206, 2.103, 5.105], [1.131, 4.513, 11.06], [4.92, 10.153, 7.097], [0.795, 4.175, 8.297], [2.713, 5.633, 1.531], [6.392, 7.56, 0.914], [3.94, 7.614, 8.888], [2.32, 9.507, 0.126], [10.764, 5.798, 9.591], [3.259, 0.553, 0.11], [6.752, 10.245, 2.488]], "Si": [[10.513, 0.019, 10.665], [3.667, 10.452, 0.008], [0.163, 4.408, 9.771], [5.102, 4.101, 10.189], [7.583, 7.631, 4.713], [9.685, 2.719, 11.307], [0.933, 5.22, 7.051], [6.806, 1.194, 5.571], [7.605, 11.011, 10.326], [9.397, 5.823, 6.473], [9.065, 3.197, 5.018], [3.513, 6.933, 7.44], [8.592, 3.989, 2.145], [6.716, 6.357, 1.934], [2.28, 0.903, 4.147], [8.742, 10.161, 6.09], [2.564, 4.414, 0.418], [10.593, 7.264, 10.143], [8.276, 7.864, 8.294], [2.718, 3.716, 5.191]]}}, "structure_relaxed_by_dft": {"cubic_cell_side_angstrom": 11.371, "positions_angstrom": {"Al": [[4.427, 2.361, 7.61], [9.292, 8.765, 0.512], [5.117, 11.149, 2.791], [6.317, 9.253, 0.972], [10.55, 0.492, 4.575], [3.637, 1.618, 1.411]], "Ge": [[4.957, 10.931, 8.657], [5.462, 6.699, 8.9], [3.83, 5.703, 2.818], [0.883, 9.525, 10.579], [6.705, 2.068, 0.721], [8.381, 10.144, 3.082], [4.566, 11.105, 5.676], [4.546, 8.107, 4.83]], "O": [[9.067, 4.117, 3.671], [8.434, 9.032, 7.204], [5.932, 5.514, 10.076], [9.101, 8.895, 2.196], [5.349, 1.321, 1.816], [5.512, 3.133, 0.006], [3.989, 7.377, 3.357], [0.589, 8.016, 9.812], [7.55, 2.509, 5.121], [8.459, 6.359, 7.707], [2.047, 6.252, 7.517], [6.729, 7.909, 8.876], [6.147, 7.718, 5.509], [4.858, 5.985, 7.358], [6.71, 10.956, 8.939], [9.388, 8.104, 9.38], [7.519, 2.748, 2.135], [10.451, 3.189, 9.954], [9.855, 3.633, 1.185], [7.923, 5.353, 1.562], [10.175, 10.595, 5.768], [9.205, 0.211, 3.405], [2.773, 3.072, 1.25], [0.5, 11.06, 9.756], [10.642, 9.939, 0.124], [10.926, 6.048, 6.705], [0.79, 0.31, 3.966], [2.969, 0.358, 5.512], [10.419, 1.245, 0.221], [9.088, 4.254, 6.242], [7.698, 0.01, 6.122], [7.134, 7.168, 3.239], [8.099, 2.508, 10.931], [6.854, 0.389, 0.08], [5.551, 1.372, 6.591], [3.315, 0.516, 2.893], [7.75, 9.533, 11.189], [8.131, 9.226, 4.692], [5.429, 5.356, 2.196], [4.562, 9.816, 4.335], [5.783, 0.494, 4.406], [3.938, 0.934, 8.535], [5.195, 3.388, 8.734], [3.582, 4.569, 10.538], [4.476, 9.981, 10.057], [2.244, 2.507, 4.184], [4.689, 9.979, 1.247], [3.49, 3.204, 6.441], [3.581, 4.756, 4.251], [8.767, 6.742, 5.247], [1.353, 4.494, 5.643], [10.109, 7.281, 0.26], [3.405, 7.886, 6.111], [9.113, 11.268, 9.778], [10.18, 2.099, 5.11], [1.11, 4.489, 10.997], [4.891, 10.104, 7.072], [0.791, 4.136, 8.236], [2.682, 5.637, 1.501], [6.38, 7.537, 0.882], [3.902, 7.603, 8.886], [2.313, 9.443, 0.139], [10.681, 5.736, 9.533], [3.238, 0.549, 0.11], [6.725, 10.196, 2.474]], "Si": [[10.496, 0.003, 10.603], [3.649, 10.399, 0.021], [0.15, 4.36, 9.707], [5.088, 4.087, 10.149], [7.542, 7.602, 4.695], [9.656, 2.681, 11.262], [0.924, 5.211, 7.013], [6.778, 1.204, 5.539], [7.595, 10.967, 10.274], [9.347, 5.814, 6.464], [9.042, 3.196, 5.01], [3.491, 6.926, 7.428], [8.579, 3.98, 2.138], [6.69, 6.336, 1.906], [2.259, 0.894, 4.123], [8.704, 10.125, 6.077], [2.541, 4.407, 0.4], [10.555, 7.199, 10.105], [8.227, 7.846, 8.285], [2.7, 3.714, 5.157]]}}, "run_times": ["melt and quench on the learned potential PET-MAD-S 1.6 (with VASP's single points, to correct its pressure), 6 runs (97 to 99 atoms): 3,334 to 6,140 s each on 4 vCPUs (Intel Xeon).", "r²SCAN+rVV10 relaxation in VASP, 6 runs (97 to 99 atoms): 434 to 1,118 s each on 16 vCPUs (AMD EPYC, Intel Xeon).", "r²SCAN response to a field in VASP, 4 runs (99 atoms): 1,416 to 2,060 s each on 16 vCPUs (AMD EPYC, Intel Xeon).", "r²SCAN response to a field in VASP (again, by damped steps, as the Born charges had missed their sum rule), 4 runs (99 atoms): 1,408 to 2,611 s each on 16 vCPUs (AMD EPYC, Intel Xeon).", "r²SCAN+rVV10 force constants in VASP, 4 runs (99 atoms): 953 to 1,674 s each on 16 vCPUs (AMD EPYC, Intel Xeon).", "r²SCAN+rVV10 elastic constants in VASP, 6 runs (97 to 99 atoms): 1,324 to 3,629 s each on 16 vCPUs (AMD EPYC, Intel Xeon).", "HSE06 levels in VASP, 4 runs (99 atoms): 147 to 240 s each on 16 vCPUs (AMD EPYC, Intel Xeon).", "r²SCAN optical spectrum in VASP, 4 runs (99 atoms): 537 to 748 s each on 16 vCPUs (AMD EPYC, Intel Xeon)."]}